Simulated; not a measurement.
{"series": "Films of ScB2 (space group P6/mmm) with diffuse faces", "what_changes": "the face and the current's direction", "about": "These values are gathered from the members' own records, and the series may have further members that aren't given here. A pair of members is compared in the methods that have both. The methods disagree on it if two put it in opposite orders, each by more than any stated margin, and it's otherwise too close to tell if one is within that margin. Signs are counted likewise. A percentage is null where the mean size is within the margin. Agreement between methods doesn't show that they're right.", "quantities": [{"quantity": "the resistivity at 10 nm and 295 K, in µΩ cm", "methods_and_checks": ["Plane-wave PAW DFT, on perfect crystals, each at its functional's own 0 K lattice. Each film or square line is a flawless single crystal at 295 K, with the bulk's bands, and with walls that are assumed to scatter every electron diffusely. Grain boundaries, liners, surface states and confinement are left out, so the narrowest widths only show that model's limit. It's solved in the relaxation-time approximation, in which each state takes the transport time of the nearest patch of the Fermi surface in the bulk's full Boltzmann solution for scattering by phonons. A mean is over 192 evenly spread orientations, as for long grains in series. This model passed its lab check on elemental metals' films. With diffuse faces the main method differed from 16 measured rises in resistivity of thin single-crystal films, of 6 elemental metals and nearly all from one laboratory, by 39% on average (12 too low), where our limit for passing is 50%, and gave about half of the one magnet's. It differed from 12 less certain values by a factor of 1.5 on average. An earlier study of this model missed a stricter limit on more films. Lines are unchecked. No compound has a firm check. The indices count a conventional cell whose a, b and c are 3.14, 3.14 and 3.53 Å."], "members": [{"member": "(0001), with the current along [11-20]", "r²SCAN": 12.3, "PBEsol": 10.5, "RPBE": 12.0}, {"member": "(0001), with the current at right angles to [11-20]", "r²SCAN": 12.3, "PBEsol": 10.5, "RPBE": 12.0}, {"member": "(10-10), with the current along [-12-10]", "r²SCAN": 13.1, "PBEsol": 11.6, "RPBE": 12.9}, {"member": "(10-10), with the current at right angles to [-12-10]", "r²SCAN": 14.0, "PBEsol": 12.4, "RPBE": 13.6}, {"member": "(11-20), with the current along [0001]", "r²SCAN": 14.2, "PBEsol": 12.5, "RPBE": 13.7}, {"member": "(11-20), with the current at right angles to [0001]", "r²SCAN": 13.0, "PBEsol": 11.6, "RPBE": 12.9}, {"member": "(10-11), with the current along [-12-10]", "r²SCAN": 13.0, "PBEsol": 11.4, "RPBE": 12.8}, {"member": "(10-11), with the current at right angles to [-12-10]", "r²SCAN": 14.3, "PBEsol": 13.1, "RPBE": 14.3}], "agreement": {"margin": 0.1, "all methods": {"on_each_member's_sign": {"agree": 8, "disagree": 0}, "on_each_pair's_order": {"agree": 22, "disagree": 0, "too_close_to_tell": 6}}, "PBEsol against r²SCAN": {"on_each_member's_sign": {"agree": 8, "disagree": 0}, "on_each_pair's_order": {"agree": 22, "disagree": 0, "too_close_to_tell": 6}, "mean_difference": -1.58, "mean_absolute_difference_as_percent_of_the_mean_size": 11.9, "mean_absolute_difference_in_changes_between_members_as_percent_of_their_mean_size": 25.6}, "RPBE against r²SCAN": {"on_each_member's_sign": {"agree": 8, "disagree": 0}, "on_each_pair's_order": {"agree": 22, "disagree": 0, "too_close_to_tell": 6}, "mean_difference": -0.25, "mean_absolute_difference_as_percent_of_the_mean_size": 1.9, "mean_absolute_difference_in_changes_between_members_as_percent_of_their_mean_size": 20.3}}}]}